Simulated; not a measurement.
{"formula": "Dy2CdTe4", "space_group": "Fd-3m", "property": "dielectric response", "method": {"name": "r²SCAN perturbation theory for the field, and r²SCAN+rVV10 finite displacements for the vibrations, at 0 K", "program": "our DFT code", "known_error": "In our tests against measurements, in r²SCAN, electronic permittivities were typically 5% off (81 crystals), but no tested crystal had 4f in the core without being an oxide."}, "notes": ["The values leave out spin–orbit coupling.", "The remaining notes are on the crystal's structure and ground state.", "Dy is calculated as trivalent, with its 4f electrons held in the core, so their moment and levels are left out. Its PAW file is pslibrary's, regenerated with an added f projector that was set by agreement with VASP.", "The ground state leaves out spin–orbit coupling, which may narrow or close its gap.", "Without spin–orbit coupling, a narrow gap in r²SCAN+rVV10 of a compound of Sb, Te, Hg or Tl can be too wide as well as too narrow."], "caution": "Some of these results are doubtful; see the notes after them.", "structure": {"origin_choice": 2, "cell": {"a": 12.503}, "sites": [["Dy", "16c", 0, 0, 0], ["Cd", "8b", 0.375, 0.375, 0.375], ["Te", "32e", 0.2447, 0.2447, 0.2447]], "relaxed_in": "r²SCAN+rVV10", "starting_structure": "a calculated one from the Materials Project"}, "values": {"static_permittivity": null, "electronic_permittivity": null, "ionic_permittivity": null, "refractive_index": null, "principal_refractive_indices": null, "birefringence": null, "reflectance_below_the_gap": null, "electronic_polarisability_Å3_per_formula_unit": null, "static_permittivity_tensor": null, "electronic_permittivity_tensor": null, "born_charges_e": null, "infrared_active_frequencies_cm-1": null, "permittivity_that_each_adds": null, "other_optical_frequencies_cm-1": null, "highest_polar_longitudinal_frequency_cm-1": null}, "ground_state": {"method": "r²SCAN+rVV10", "program": "our DFT code", "energy_above_hull_meV_per_atom": 22, "magnetic_order_without_4f_moments": "none"}, "notes_on_the_results": {"notes": ["The numbers that follow are only as calculated, and are too unsure to count as results. In r²SCAN+rVV10 the least direct gap is only 0.28 eV, under our limit of 0.3 eV, below which the response to a field may not be converged.", "Electronic permittivity ε∞, with the ions held: 8.39. Well below the gap and above the vibrations, the mean gives a refractive index of 2.897. The least direct gap is only 0.28 eV in r²SCAN+rVV10, whose gaps are usually too narrow, so the electronic permittivity and the figures that grow with it may be too large. In our tests r²SCAN's ε∞ was 7% above measurement in GaAs, but 29% in Cu₂O, whose band edge has d states.", "Born charges in e, as means over directions: Dy +3.83 (principal values +3.40, +3.40 and +4.69), Cd +2.84, Te −2.62 (principal values −3.29, −2.29 and −2.29).", "Static permittivity, with the ions free and the cell held: 15.5. Of the 7.08 that the ions add to the mean permittivity, 4.43 comes from the vibration at 110 cm⁻¹ (kinetic energy 61% Dy and 39% Te), 1.46 from that at 152 cm⁻¹ (54% Te and 42% Dy) and 0.72 from that at 41 cm⁻¹ (44% Te, 29% Cd and 28% Dy). The polar vibrations' mean frequency, weighted by what each adds and taken over inverse squares, is 89 cm⁻¹.", "Optical vibrations at Γ, without the longitudinal shift, in cm⁻¹: 34 (×3), 41* (×3), 52 (×2), 73 (×3), 90 (×3), 91 (×2), 110 (×3), 110* (×3), 111, 114 (×3), 123 (×2), 126* (×3), 148 (×3), 152, 152* (×3), 166. Those marked * are infrared-active. The lowest optical vibration's kinetic energy is 50% Te and 50% Dy, and the highest one's 55% Te and 45% Dy. With the field that a long polar wave brings, the highest frequency in any direction is 174 cm⁻¹, and that vibration's kinetic energy is 54% Te, 33% Dy and 12% Cd.", "The remaining notes are on the crystal's structure and ground state.", "A further run in VASP shows that spin–orbit coupling may open, close or invert a gap in the ground state."]}, "run_times": {"this_property": ["Our DFT code, r²SCAN+rVV10 finite-difference Γ-point phonons with their ground state (14 atoms, 5×5×5 k-mesh): 3.0 min on 16 vCPUs (AMD EPYC).", "Our DFT code, r²SCAN DFPT permittivity and Born charges with their ground state (14 atoms, 5×5×5 k-mesh, 10×10×10 k-mesh for the field's response in a reduced basis): 12 min on 16 vCPUs (AMD EPYC).", "Together these used 3.9 vCPU-hours."]}}